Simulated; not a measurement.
{"formula": "NiPt", "space_group": "P4/mmm", "property": "orbital make-up of the electronic states", "method": {"name": "r²SCAN, with Löwdin's projections of the states", "program": "our DFT code", "known_error": "In our tests on 61 crystals, our DFT code and VASP agreed within 0.05 eV on a centre and 1 point on a share nine times in ten, but another choice of orbitals often changes a share by 10 to 60% of itself, and typically moves a centre by 0.1 eV, or by 0.3 for an early metal's d and 0.7 for a metal's p."}, "notes": ["Our DFT code projects the states on free atoms' orbitals, made orthogonal by Löwdin's method, and our own script averages over energy, so counts and shares are approximate.", "A shell's centre is the mean energy of the middle 80% of its filled states, over all its element's atoms, and its marks are the means around their 10% and 90% points. Its count includes its share of the bonds, so a formally empty shell has one too.", "Energies are from the Fermi level, and states are counted down to −12 eV. A shell may have gaps between its marks, so its centre is a mean and needn't be a level. Weight in a distant band can pull a mark far out, and the centre too.", "Densities of states are of both spins, and are converged to about 5%, except beside narrow peaks and in dips. Those at the Fermi level are averaged over about 0.1 eV, so beside a steep edge they take in its tail.", "The rest of the states lies in shells that aren't named, such as most elements' outer s, or in no orbital, as between the atoms. Most metals' empty p shells aren't projected on, so their neighbours' counts and shares take in part of that weight.", "These states are calculated without spin–orbit coupling, which would split Pt 5d.", "The remaining notes are on the crystal's structure and ground state.", "r²SCAN can give a metal moments that are too large, or that the real one lacks, and can choose the wrong order."], "caution": "The crystal's structure or ground state is in some doubt; see the notes after the results.", "structure": {"cell": {"a": 2.71, "c": 3.572}, "sites": [["Ni", "1a", 0, 0, 0], ["Pt", "1d", 0.5, 0.5, 0.5]], "relaxed_in": "r²SCAN", "starting_structure": "a calculated one from the Alexandria database"}, "values": {"filled_shells": {"Ni 3d": {"electrons_per_atom": 8.7, "centre_eV": -2.04, "lower_mark_eV": -4.4, "upper_mark_eV": -0.5}, "Pt 5d": {"electrons_per_atom": 9.0, "centre_eV": -3.72, "lower_mark_eV": -6.0, "upper_mark_eV": -1.0}}, "states_at_the_fermi_level_per_eV_per_atom": 1.01, "mean_states_per_eV_per_atom_in_ranges_from_the_fermi_level": {"−1.5 to 0 eV": 1.69, "−0.3 to 0 eV": 1.15, "0 to 0.3 eV": 0.86, "0 to 1.5 eV": 0.62}, "shares_at_the_fermi_level_percent": {"Ni 3d": 65, "Pt 5d": 25, "the rest": 10}, "states_at_the_fermi_level_per_eV_per_atom_of_its_element": {"Ni 3d": 1.3, "Pt 5d": 0.51}}, "ground_state": {"method": "r²SCAN", "program": "our DFT code", "energy_above_hull_meV_per_atom": 0, "magnetic_order": "ferromagnetic", "kind_of_order_is_decided_in_this_method": false}, "notes_on_the_results": {"notes": ["Within 1.5 eV of the Fermi level the density of states, per eV and atom and averaged over about 0.1 eV, is highest (2.29) at −1.20 eV. Within 1.5 eV of the Fermi level it is lowest (0.23) at the upper end of that range.", "The remaining notes are on the crystal's structure and ground state.", "The crystal's relaxation began in space group Pm-3m with 2 atoms in the primitive cell, and didn't keep that symmetry.", "Learned potentials relaxed some other structures of this formula and put them higher, and DFT didn't calculate them, so one may still be lower.", "The magnetic order is undecided, since an order that lay near or below parallel spins in rougher runs has no final run on this structure."]}, "run_times": {"this_property": ["Our DFT code, r²SCAN single point with density of states (4 atoms, 810 k-points, 5,202-point k-mesh for the density of states, spin-polarised): 79 s on 4 vCPUs (Intel Xeon)."]}}